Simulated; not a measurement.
{"formula": "SrRu4Sb12", "space_group": "Im-3", "property": "vacancy", "of": {"defect": "Ru vacancy", "charge": 0}, "method": {"name": "r²SCAN supercell, relaxed in a fixed cell", "program": "dft", "known_error": "In 25 pure metals the vacancy's energy was 0.3 eV from the measured one on average and up to 1.1 eV off; no alloy or metallic compound was checked, and of magnetic compounds only two oxides, whose O vacancies were 0.3 and 0.9 eV too high."}, "notes": ["It is in a supercell of 51 atoms that repeats every 9.4 Å.", "In the compound the chemical potential of Ru is at most its element's, and wherever it is lower, the vacancy costs less by as much.", "The values leave out spin–orbit coupling."], "structure": {"cell": {"a": 9.355}, "sites": [["Sr", "2a", 0, 0, 0], ["Ru", "8c", 0.25, 0.25, 0.25], ["Sb", "24g", 0, 0.1586, 0.3433]], "relaxed_in": "r²SCAN", "starting_structure": "a calculated one from the Materials Project"}, "values": {"formation_energy_with_its_atom_put_in_its_element_eV": 1.84, "the_same_with_no_atom_moved_eV": 1.97, "element_as": "hcp Ru (space group P6_3/mmc)", "change_of_net_moment_muB": 0.0}, "ground_state": {"method": "r²SCAN", "program": "dft", "energy_above_hull_meV_per_atom": 0, "magnetic_order": "none"}, "notes_on_the_results": {"notes": ["Relaxing moves the nearest atoms: 6 Sb by 0.03 Å outwards on average.", "A learned potential (PET-OMat) gave DFT its first guess, and found no other low minimum by pushing the atoms around this vacancy."]}, "run_times": {"this_property": ["The learned potential PET-OMat, relaxations of a supercell with a vacancy (50 atoms, 1 defect position): 29 s on 16 vCPUs (AMD EPYC).", "r²SCAN relaxation in a fixed cell, 2 runs (15 k-points, 5 steps): 38 s (50 atoms) and 41 s (51 atoms) on 16 vCPUs (AMD EPYC).", "r²SCAN single point, 5 runs: from 23 s (17 atoms, 432 k-points) to 2.3 min (50 atoms, 144 k-points) on 16 vCPUs (AMD EPYC), summing to 4.9 min.", "r²SCAN single point (17 atoms, 45 k-points): 16 s on 4 vCPUs (AMD EPYC).", "Together these used 1.8 vCPU-hours.", "Its runs, timed or not, include those on the perfect crystal, but not any shared ones behind its element's energy."]}}